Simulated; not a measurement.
{"formula": "HfZr14Ti", "space_group": "Amm2", "property": "Bader charges", "method": {"name": "r²SCAN, with Bader's analysis of the density", "program": "our DFT code", "known_error": "In our tests on over 100 crystals, our DFT code's and VASP's mean charges of an element differed by 0.01 e in the median, and by about 0.3 e at most, in perchlorates, where our DFT code's match a calculation with all the electrons."}, "notes": ["Sites are numbered by element in the order of the structure's list, and are given only where an element's atoms differ by 0.05 e or more.", "A Bader charge is not an oxidation state: in a salt it's usually smaller, and in an alloy it also counts how the atoms share the space.", "Our own script averages the atoms' charges, and gives any maximum of the density on a bond between two like atoms of a non-metal or metalloid to those atoms.", "Electrons between the atoms, as in an electride, count as an atom's unless the density has a maximum there.", "The values leave out spin–orbit coupling.", "The remaining notes are on the crystal's structure and ground state.", "r²SCAN can give a metal moments that are too large, or that the real one lacks, and can choose the wrong order."], "structure": {"cell": {"a": 9.8, "b": 7.643, "c": 9.815}, "sites": [["Hf", "2a", 0, 0, 0], ["Zr", "2b", 0.5, 0, 0.016], ["Zr", "2b", 0.5, 0, 0.5768], ["Zr", "4c", 0.2358, 0, 0.2284], ["Zr", "4c", 0.2617, 0, 0.7883], ["Zr", "4d", 0, 0.2136, 0.7253], ["Zr", "4e", 0.5, 0.2087, 0.2938], ["Zr", "8f", 0.2423, 0.2136, 0.5083], ["Ti", "2a", 0, 0, 0.444]], "relaxed_in": "r²SCAN", "starting_structure": "a calculated one from the Alexandria database"}, "values": {"mean_charges_e": {"Hf": -0.1, "Zr": 0.03, "Ti": -0.39}, "charges_of_unlike_sites_e": {"Zr1": 0.43, "Zr2": -0.57, "Zr3": 0.04, "Zr4": -0.02, "Zr5": 0.1, "Zr6": -0.09, "Zr7": 0.14}, "mean_basin_volumes_Å3": {"Hf": 24.1, "Zr": 23.0, "Ti": 21.1}}, "ground_state": {"method": "r²SCAN", "program": "our DFT code", "energy_above_hull_meV_per_atom": 73, "magnetic_order": "ferromagnetic"}, "run_times": {"this_property": ["Our DFT code, r²SCAN single point with Bader charges (16 atoms, 240 k-points, spin-polarised): 2.0 min on 16 vCPUs (AMD EPYC)."]}}